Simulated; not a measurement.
{"series": "Wet etching by water, with 3 further water molecules: Si–F, with H or SiH₃ on the centre", "what_changes": "the number of SiH₃ groups on the centre", "about": "These values are gathered from the members' own records, and the series may have further members that aren't given here. A pair of members is compared in the methods that have both. The methods disagree on it if two put it in opposite orders, each by more than any stated margin, and it's otherwise too close to tell if one is within that margin. Signs are counted likewise. A percentage is null where the mean size is within the margin. Agreement between methods doesn't show that they're right.", "quantities": [{"quantity": "the free-energy barrier at 25 °C, in kJ/mol, as the largest rise from the separate reactants, their complex or an intermediate", "methods_and_checks": ["Each cluster is a free molecule, whose name gives the bond that breaks after a dash, or as atoms 1 and 2 of its SMILES, and one step's rate isn't a film's etch rate. The functionals' values are def2-TZVPD single points by PySCF 2.15.1, in SMD water unless another continuum is named, on B3LYP-D4's structures, which a learned potential proposed, and with B3LYP-D4's vibrations. Any CCSD(T) is Psi4 1.11's DLPNO, with MP2's correction to the basis limit and ωB97M-V's solvation. The separate reactants are the cluster alone, and the etchant with its waters, each at 1 mol/L but for water, which is pure. Every method's barrier is along the path whose top is the lowest found by ωB97M-V, though it may start from a minimum beside that path, and every method's highest free energy is on that same path, which needn't be the lowest by the other methods. These calculations missed their check against measurements. ωB97M-V's barriers are 13 kJ/mol (17%) off on average for molecules in water, and order 49 of 53 clearly different pairs rightly, but its differences are about as far off as the measured ones are large. Against films' etch rates it's 27 kJ/mol (30%) off for Si, Ge and their compounds, and 44 (54%) too low for metals' oxides. It orders only 24 of 35 clear pairs of films rightly, and wrongly makes nitride faster than silica in dilute HF, and Ge slower than Si in H₂O₂."], "members": [{"member": "SiH₃–F", "note": "Associative.", "ωB97M-V": 64.9, "PBE0-D3(BJ)": 56.4, "r²SCAN-D4": 50.7, "LC-ωPBE-D3(BJ)": 59.4, "CCSD(T)": 79.7, "ωB97M-V in C-PCM": 72.8}, {"member": "SiH₂(SiH₃)–F", "note": "Associative.", "ωB97M-V": 66.5, "PBE0-D3(BJ)": 60.1, "r²SCAN-D4": 53.5, "LC-ωPBE-D3(BJ)": 62.0, "CCSD(T)": 83.5, "ωB97M-V in C-PCM": 75.9}, {"member": "SiH(SiH₃)₂–F", "note": "Associative.", "ωB97M-V": 68.8, "PBE0-D3(BJ)": 64.2, "r²SCAN-D4": 57.3, "LC-ωPBE-D3(BJ)": 65.4, "CCSD(T)": 86.7, "ωB97M-V in C-PCM": 78.9}, {"member": "Si(SiH₃)₃–F", "note": "Associative.", "ωB97M-V": 77.9, "PBE0-D3(BJ)": 73.5, "r²SCAN-D4": 66.7, "LC-ωPBE-D3(BJ)": 75.4, "CCSD(T)": 96.7, "ωB97M-V in C-PCM": 89.4}], "agreement": {"margin": 4.0, "all methods": {"on_each_member's_sign": {"agree": 4, "disagree": 0}, "on_each_pair's_order": {"agree": 3, "disagree": 0, "too_close_to_tell": 3}}, "PBE0-D3(BJ) against ωB97M-V": {"on_each_member's_sign": {"agree": 4, "disagree": 0}, "on_each_pair's_order": {"agree": 3, "disagree": 0, "too_close_to_tell": 3}, "mean_difference": -5.98, "mean_absolute_difference_as_percent_of_the_mean_size": 8.6, "mean_absolute_difference_in_changes_between_members_as_percent_of_their_mean_size": 34.1}, "r²SCAN-D4 against ωB97M-V": {"on_each_member's_sign": {"agree": 4, "disagree": 0}, "on_each_pair's_order": {"agree": 3, "disagree": 0, "too_close_to_tell": 3}, "mean_difference": -12.5, "mean_absolute_difference_as_percent_of_the_mean_size": 17.9, "mean_absolute_difference_in_changes_between_members_as_percent_of_their_mean_size": 25.4}, "LC-ωPBE-D3(BJ) against ωB97M-V": {"on_each_member's_sign": {"agree": 4, "disagree": 0}, "on_each_pair's_order": {"agree": 3, "disagree": 0, "too_close_to_tell": 3}, "mean_difference": -3.97, "mean_absolute_difference_as_percent_of_the_mean_size": 5.7, "mean_absolute_difference_in_changes_between_members_as_percent_of_their_mean_size": 24.5}, "CCSD(T) against ωB97M-V": {"on_each_member's_sign": {"agree": 4, "disagree": 0}, "on_each_pair's_order": {"agree": 3, "disagree": 0, "too_close_to_tell": 3}, "mean_difference": 17.1, "mean_absolute_difference_as_percent_of_the_mean_size": 24.6, "mean_absolute_difference_in_changes_between_members_as_percent_of_their_mean_size": 31.2}, "ωB97M-V in C-PCM against ωB97M-V": {"on_each_member's_sign": {"agree": 4, "disagree": 0}, "on_each_pair's_order": {"agree": 3, "disagree": 0, "too_close_to_tell": 3}, "mean_difference": 9.73, "mean_absolute_difference_as_percent_of_the_mean_size": 14.0, "mean_absolute_difference_in_changes_between_members_as_percent_of_their_mean_size": 27.8}}}, {"quantity": "the path's highest free energy above the separate reactants at 25 °C, in kJ/mol", "methods_and_checks": ["Each cluster is a free molecule, whose name gives the bond that breaks after a dash, or as atoms 1 and 2 of its SMILES, and one step's rate isn't a film's etch rate. The functionals' values are def2-TZVPD single points by PySCF 2.15.1, in SMD water unless another continuum is named, on B3LYP-D4's structures, which a learned potential proposed, and with B3LYP-D4's vibrations. Any CCSD(T) is Psi4 1.11's DLPNO, with MP2's correction to the basis limit and ωB97M-V's solvation. The separate reactants are the cluster alone, and the etchant with its waters, each at 1 mol/L but for water, which is pure. Every method's barrier is along the path whose top is the lowest found by ωB97M-V, though it may start from a minimum beside that path, and every method's highest free energy is on that same path, which needn't be the lowest by the other methods. These calculations missed their check against measurements. ωB97M-V's barriers are 13 kJ/mol (17%) off on average for molecules in water, and order 49 of 53 clearly different pairs rightly, but its differences are about as far off as the measured ones are large. Against films' etch rates it's 27 kJ/mol (30%) off for Si, Ge and their compounds, and 44 (54%) too low for metals' oxides. It orders only 24 of 35 clear pairs of films rightly, and wrongly makes nitride faster than silica in dilute HF, and Ge slower than Si in H₂O₂."], "members": [{"member": "SiH₃–F", "ωB97M-V": 64.9, "PBE0-D3(BJ)": 56.4, "r²SCAN-D4": 50.7, "LC-ωPBE-D3(BJ)": 59.4, "CCSD(T)": 79.7, "ωB97M-V in C-PCM": 72.8}, {"member": "SiH₂(SiH₃)–F", "ωB97M-V": 66.5, "PBE0-D3(BJ)": 60.1, "r²SCAN-D4": 53.5, "LC-ωPBE-D3(BJ)": 62.0, "CCSD(T)": 83.5, "ωB97M-V in C-PCM": 75.9}, {"member": "SiH(SiH₃)₂–F", "ωB97M-V": 68.8, "PBE0-D3(BJ)": 64.2, "r²SCAN-D4": 57.3, "LC-ωPBE-D3(BJ)": 65.4, "CCSD(T)": 86.7, "ωB97M-V in C-PCM": 78.9}, {"member": "Si(SiH₃)₃–F", "ωB97M-V": 77.9, "PBE0-D3(BJ)": 73.5, "r²SCAN-D4": 66.7, "LC-ωPBE-D3(BJ)": 75.4, "CCSD(T)": 96.7, "ωB97M-V in C-PCM": 89.4}], "agreement": {"margin": 4.0, "all methods": {"on_each_member's_sign": {"agree": 4, "disagree": 0}, "on_each_pair's_order": {"agree": 3, "disagree": 0, "too_close_to_tell": 3}}, "PBE0-D3(BJ) against ωB97M-V": {"on_each_member's_sign": {"agree": 4, "disagree": 0}, "on_each_pair's_order": {"agree": 3, "disagree": 0, "too_close_to_tell": 3}, "mean_difference": -5.98, "mean_absolute_difference_as_percent_of_the_mean_size": 8.6, "mean_absolute_difference_in_changes_between_members_as_percent_of_their_mean_size": 34.1}, "r²SCAN-D4 against ωB97M-V": {"on_each_member's_sign": {"agree": 4, "disagree": 0}, "on_each_pair's_order": {"agree": 3, "disagree": 0, "too_close_to_tell": 3}, "mean_difference": -12.5, "mean_absolute_difference_as_percent_of_the_mean_size": 17.9, "mean_absolute_difference_in_changes_between_members_as_percent_of_their_mean_size": 25.4}, "LC-ωPBE-D3(BJ) against ωB97M-V": {"on_each_member's_sign": {"agree": 4, "disagree": 0}, "on_each_pair's_order": {"agree": 3, "disagree": 0, "too_close_to_tell": 3}, "mean_difference": -3.97, "mean_absolute_difference_as_percent_of_the_mean_size": 5.7, "mean_absolute_difference_in_changes_between_members_as_percent_of_their_mean_size": 24.5}, "CCSD(T) against ωB97M-V": {"on_each_member's_sign": {"agree": 4, "disagree": 0}, "on_each_pair's_order": {"agree": 3, "disagree": 0, "too_close_to_tell": 3}, "mean_difference": 17.1, "mean_absolute_difference_as_percent_of_the_mean_size": 24.6, "mean_absolute_difference_in_changes_between_members_as_percent_of_their_mean_size": 31.2}, "ωB97M-V in C-PCM against ωB97M-V": {"on_each_member's_sign": {"agree": 4, "disagree": 0}, "on_each_pair's_order": {"agree": 3, "disagree": 0, "too_close_to_tell": 3}, "mean_difference": 9.73, "mean_absolute_difference_as_percent_of_the_mean_size": 14.0, "mean_absolute_difference_in_changes_between_members_as_percent_of_their_mean_size": 27.8}}}, {"quantity": "the free energy of the whole reaction with the neutral reagent, between separate molecules with no explicit water at 25 °C, in kJ/mol", "methods_and_checks": ["Each cluster is a free molecule, whose name gives the bond that breaks after a dash, or as atoms 1 and 2 of its SMILES, and one step's rate isn't a film's etch rate. The functionals' values are def2-TZVPD single points by PySCF 2.15.1, in SMD water unless another continuum is named, on B3LYP-D4's structures, which a learned potential proposed, and with B3LYP-D4's vibrations. Any CCSD(T) is Psi4 1.11's DLPNO, with MP2's correction to the basis limit and ωB97M-V's solvation. The separate reactants are the cluster alone, and the etchant with its waters, each at 1 mol/L but for water, which is pure.", "Against eight measured equilibria, ωB97M-V's net reactions are 28 kJ/mol (109%) too favourable for the four in which HF replaces a borate's OH, and 6 (47%) off on average for the rest.", "Against the NBS tables (Wagman et al., J. Phys. Chem. Ref. Data 11, Suppl. 2, 1982), ωB97M-V in SMD hydrates a lone HF 14 kJ/mol (43%) too weakly, and a water 4 kJ/mol (16%) too strongly, which by itself makes the side with HF too high."], "members": [{"member": "SiH₃–F", "ωB97M-V": 32.3, "PBE0-D3(BJ)": 30.3, "r²SCAN-D4": 33.2, "LC-ωPBE-D3(BJ)": 31.3, "CCSD(T)": 32.7, "ωB97M-V in C-PCM": 29.6}, {"member": "SiH₂(SiH₃)–F", "ωB97M-V": 32.1, "PBE0-D3(BJ)": 30.2, "r²SCAN-D4": 33.4, "LC-ωPBE-D3(BJ)": 30.9, "CCSD(T)": 31.8, "ωB97M-V in C-PCM": 29.2}, {"member": "SiH(SiH₃)₂–F", "ωB97M-V": 32.0, "PBE0-D3(BJ)": 29.0, "r²SCAN-D4": 32.1, "LC-ωPBE-D3(BJ)": 30.5, "CCSD(T)": 31.5, "ωB97M-V in C-PCM": 29.2}, {"member": "Si(SiH₃)₃–F", "ωB97M-V": 31.5, "PBE0-D3(BJ)": 28.7, "r²SCAN-D4": 32.1, "LC-ωPBE-D3(BJ)": 29.7, "CCSD(T)": 30.8, "ωB97M-V in C-PCM": 28.6}], "agreement": {"margin": 4.0, "all methods": {"on_each_member's_sign": {"agree": 4, "disagree": 0}, "on_each_pair's_order": {"agree": 0, "disagree": 0, "too_close_to_tell": 6}}, "PBE0-D3(BJ) against ωB97M-V": {"on_each_member's_sign": {"agree": 4, "disagree": 0}, "on_each_pair's_order": {"agree": 0, "disagree": 0, "too_close_to_tell": 6}, "mean_difference": -2.42, "mean_absolute_difference_as_percent_of_the_mean_size": 7.6, "mean_absolute_difference_in_changes_between_members_as_percent_of_their_mean_size": null}, "r²SCAN-D4 against ωB97M-V": {"on_each_member's_sign": {"agree": 4, "disagree": 0}, "on_each_pair's_order": {"agree": 0, "disagree": 0, "too_close_to_tell": 6}, "mean_difference": 0.725, "mean_absolute_difference_as_percent_of_the_mean_size": 2.3, "mean_absolute_difference_in_changes_between_members_as_percent_of_their_mean_size": null}, "LC-ωPBE-D3(BJ) against ωB97M-V": {"on_each_member's_sign": {"agree": 4, "disagree": 0}, "on_each_pair's_order": {"agree": 0, "disagree": 0, "too_close_to_tell": 6}, "mean_difference": -1.38, "mean_absolute_difference_as_percent_of_the_mean_size": 4.3, "mean_absolute_difference_in_changes_between_members_as_percent_of_their_mean_size": null}, "CCSD(T) against ωB97M-V": {"on_each_member's_sign": {"agree": 4, "disagree": 0}, "on_each_pair's_order": {"agree": 0, "disagree": 0, "too_close_to_tell": 6}, "mean_difference": -0.275, "mean_absolute_difference_as_percent_of_the_mean_size": 1.5, "mean_absolute_difference_in_changes_between_members_as_percent_of_their_mean_size": null}, "ωB97M-V in C-PCM against ωB97M-V": {"on_each_member's_sign": {"agree": 4, "disagree": 0}, "on_each_pair's_order": {"agree": 0, "disagree": 0, "too_close_to_tell": 6}, "mean_difference": -2.82, "mean_absolute_difference_as_percent_of_the_mean_size": 8.8, "mean_absolute_difference_in_changes_between_members_as_percent_of_their_mean_size": null}}}]}